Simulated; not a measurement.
{"formula": "Fe2MnGa", "space_group": "F-43m", "property": "relaxed structure and formation energy", "method": {"name": "r²SCAN", "program": "dft", "known_error": "On magnetic metals in our tests, it missed measured formation enthalpies by 0.08 eV per atom and volumes by 2% on average. Its competing phases and elements may have used any of our builds. Put on one zero, their energies agreed within 0.13 meV per atom in nine of ten, but about one magnetic run in fifty ended in another state."}, "notes": ["A learned potential took the relaxation's first steps, and DFT finished it. No distortion of lower symmetry was looked for, except any that an order of spins or orbitals brings, so the crystal may be unstable against one.", "The hull is built from a list of measured and predicted phases of these elements, in the same method. Most of those were relaxed by a learned potential and then loosely by DFT, which in a few left the potential's cell as it was.", "In our tests the cohesive energies of 22 transition metals missed by 0.4 eV per atom on average, and a compound carries its elements' errors in proportion.", "The states at the Fermi level are averaged over about 0.1 eV.", "A label such as Fe1 counts that element's sites, in the structure's order.", "r²SCAN puts the magnetic metals Cr, Fe and Co too low in energy beside many of their compounds, so one that has been made can seem unstable, most of all where that element is among its competing phases. In our tests, the formation energies of CoSb, Co₂P, Zr₂Co, HfCo₂, FeGe, FeSi and Cr₃Si lay about 0.1 to 0.2 eV per atom above measured ones, but those of Pt's alloys with Cr or Fe (CrPt₃, FePt, FePt₃ and Fe₃Pt) lay about as far below.", "r²SCAN can give a metal moments that are too large, or that the real one lacks, and can choose the wrong order."], "structure": {"cell": {"a": 5.855}, "sites": [["Fe", "4a", 0, 0, 0], ["Fe", "4c", 0.25, 0.25, 0.25], ["Mn", "4b", 0.5, 0.5, 0.5], ["Ga", "4d", 0.75, 0.75, 0.75]], "relaxed_in": "r²SCAN", "before_relaxation": {"source": "a calculated one from the Alexandria database", "space_group": "F-43m", "cell": {"a": 5.835}, "sites": [["Fe", "4a", 0, 0, 0], ["Fe", "4c", 0.25, 0.25, 0.25], ["Mn", "4b", 0.5, 0.5, 0.5], ["Ga", "4d", 0.75, 0.75, 0.75]]}}, "values": {"formation_energy_eV_per_atom": -0.111, "energy_above_hull_meV_per_atom": 31, "cohesive_energy_eV_per_atom": 3.96, "band_gap_eV": 0.0, "states_at_fermi_level_per_eV_per_atom": 0.37, "unenhanced_sommerfeld_coefficient_mJ_per_K2_per_mol_of_atoms": 0.87, "density_g_per_cm3": 7.82, "volume_Å3_per_atom": 12.55, "magnetic_order": "ferromagnetic", "kind_of_order_is_decided_in_this_method": true, "net_moment_μB_per_formula_unit": 8.19, "dimensions_of_bonding": 3, "is_polar": false, "nearest_neighbours_Å": {"Fe–Ga": 2.54, "Fe–Mn": 2.54}, "neighbours": {"Fe1": "4 Ga at 2.54 Å, 4 Fe at 2.54 Å and 6 Mn at 2.93 Å", "Fe2": "4 Mn at 2.54 Å, 4 Fe at 2.54 Å and 6 Ga at 2.93 Å", "Mn": "10 Fe (4 at 2.54 and 6 at 2.93 Å) and 4 Ga at 2.54 Å", "Ga": "10 Fe (4 at 2.54 and 6 at 2.93 Å) and 4 Mn at 2.54 Å"}, "lowest_mixture_of_other_formulas": [{"formula": "Fe3Ga", "space_group": "Pm-3m", "share_of_atoms": 0.667, "formation_energy_eV_per_atom": -0.126, "structure_is_from": "the Materials Project"}, {"formula": "Mn3Ga", "space_group": "I4/mmm", "share_of_atoms": 0.333, "formation_energy_eV_per_atom": -0.172, "structure_is_from": "the Materials Project"}], "energy_above_that_mixture_meV_per_atom": 31}, "notes_on_the_results": {"notes": ["The formation energy is relative to ferromagnetic bcc Fe, antiferromagnetic δ-Mn (lower in r²SCAN than its usual form) and α-Ga.", "Another structure of this formula, one from the Materials Project in space group I4/mmm, lies 57 meV per atom above the crystal."]}, "run_times": {"relaxation_and_ground_state": ["The learned potential PET-OMat, first guess at the structure, which DFT may not use (4 atoms): 8 s on 4 vCPUs (AMD EPYC).", "r²SCAN single point, 11 runs (spin-polarised): from 7 s (4 atoms, 1,024 k-points, light settings) to 31 s (8 atoms, 864 k-points) on 4 vCPUs (AMD EPYC), summing to 2.6 min.", "r²SCAN single point, 2 runs (16 atoms, spin-polarised): 14 s (256 k-points, light settings) and 27 s (432 k-points) on 16 vCPUs (AMD EPYC).", "r²SCAN relaxation (4 atoms, 9×9×9 k-mesh, spin-polarised, 5 steps): 14 s on 4 vCPUs (AMD EPYC).", "r²SCAN relaxation, 5 runs (spin-polarised): from 11 s (4 atoms, 16×16×16 k-mesh, 4 steps) to 51 s (16 atoms, 210 k-points, 9 steps) on 16 vCPUs (AMD EPYC), summing to 2.2 min.", "r²SCAN single point (8 atoms, 512 k-points, spin-polarised, light settings): 38 s on 4 vCPUs (AMD EPYC).", "r²SCAN single point with band energies, 2 runs (4 atoms, 16×16×16 k-mesh, spin-polarised): 20 s (bands at 26 k-points) and 23 s (bands at 145 k-points) on 4 vCPUs (AMD EPYC).", "Together these used 63 vCPU-minutes."]}}